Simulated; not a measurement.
{"material": "ZnS with Ca on 41.7% of the cation sites, stress-free", "series": ["ZnS with 20 X on cation sites, in a cell of 48 formula units, stress-free: the element X changes", "ZnS with n Ca on cation sites, in a cell of 48 formula units, stress-free: the number n changes"], "method": "Plane-wave PAW DFT in our DFT code, with static nuclei, in a neutral periodic cell of 48 formula units, Zn28Ca20S48. Structures were searched with the learned potential PET-MAD, which also proposed the steps, and relaxed on r²SCAN+rVV10's forces at the k-point (¼, ¼, ¼). Values in r²SCAN, PBEsol and LDA are each relaxed again in that functional, on its own lattice, and HSE06's are single points on the r²SCAN+rVV10 structures. Energies, gaps and charges are taken on four k-points that include Γ, after a search for lower electronic states, which also tries spin in the main method, and in the others if the gap is narrow. A gap is between the last filled and the first empty level there, a defect's included. The smooth cutoff is centred at 570 eV, or 510 eV in HSE06. The cell's size and c/a are free, and it keeps its hexagonal shape. The cations are in one fixed quasi-random arrangement. Coordinations are Hoppe's effective ones, with their weighted bond lengths. The dopants' and vacancies' sites aren't searched again in the reversed state, so it can differ in energy.", "known_errors": ["The checks against measurements give mean differences, for r²SCAN+rVV10 unless another method is named. Our marks were set beforehand. A value's is in brackets, and changes between compositions or stresses have to be within 50% of their size, with 80% going the right way.", "The polarisation, against the remanent one of AlScN, AlBN, AlYN, AlGdN, GaScN and ZnMgO films: 7% off on 15 values (mark 10%); the changes are 37% off; 6 of 6 go the right way. This met our marks.", "The steepest slope of a uniform reversal's energy against its polarisation, in stress-free cells, against alloy films' coercive fields: 4.0 times as large on 9 values (mark 50%). This missed our marks. In clamped AlScN it's 6 times. Films switch by nuclei and moving walls.", "That slope's relative changes, against those of coercive fields: the changes are 39% off; 12 of 14 go the right way. This met our marks.", "Barriers have no measured values. Other dopants weren't checked, nor the effects of vacancies.", "VASP's r²SCAN+rVV10 differs by 1% on 6 barriers (of 228 meV per formula unit on average).", "In undoped crystals, on 24 barriers (of 409 meV per formula unit on average), the differences from the RPA are 3% for r²SCAN+rVV10, 4% for r²SCAN, 8% for PBEsol, 4% for LDA and 2% for HSE06.", "The free path is searched twice, the second time harder, and the lower sound one is kept. ", "Our DFT code warns that the Berry phases' mesh is coarse, but 2×2×4 k-points changed 7 polarisations by 0.2% at most.", "Another quasi-random arrangement of the dopants changed 12 uniform barriers by 4% on average, and 19 meV per formula unit at most."], "starting_state": {"r²SCAN+rVV10": {"a_A": 4.163, "c_A": 6.121, "c_over_a": 1.471, "mean_u": 0.4072, "least_and_most_buckling_of_a_column_A": [0.21, 0.81], "volume_per_cation_site_A3": 45.93, "by_element": {"Zn": {"coordination": 3.8, "bond_A": 2.351, "bader_charge_e": 0.96}, "Ca": {"coordination": 4.5, "bond_A": 2.722, "bader_charge_e": 1.51}, "S": {"coordination": 3.5, "bond_A": 2.438, "bader_charge_e": -1.19}}}, "gap_eV": {"r²SCAN+rVV10": 2.68, "HSE06": 3.34}}, "uniform_reversal": {"by the layered hexagonal structure": {"motion": "Each buckled layer flattens, and buckles the other way.", "no_band_to_a_reversed_state": "In r²SCAN+rVV10 the reversed state stayed reversed, but distorted past our own limit of 0.40 Å rms. It ended with a mean buckling of 0.75 Å the reversed way, 0 columns flat, and its atoms 0.52 Å rms sideways from their sites."}}, "run_times": ["one route's r²SCAN+rVV10 relaxations and elastic bands in our DFT code, with starts and steps from PET-MAD (96 atoms): 1,296 s on 8 vCPUs (AMD EPYC 9755).", "r²SCAN+rVV10 single points in our DFT code, with a search for lower electronic states and Bader charges (96 atoms): 799 s on 8 vCPUs (AMD EPYC 9755).", "the phases, bands and saddle relaxed again in r²SCAN, in our DFT code, with steps from PET-MAD (96 atoms): 586 s on 8 vCPUs (AMD EPYC 9755).", "r²SCAN single points in our DFT code, with a search for lower electronic states (96 atoms): 49 s on 8 vCPUs (AMD EPYC 9755).", "the phases, bands and saddle relaxed again in PBEsol, in our DFT code, with steps from PET-MAD (96 atoms): 136 s on 8 vCPUs (AMD EPYC 9755).", "PBEsol single points in our DFT code, with a search for lower electronic states (96 atoms): 44 s on 8 vCPUs (AMD EPYC 9755).", "the phases, bands and saddle relaxed again in LDA, in our DFT code, with steps from PET-MAD (96 atoms): 287 s on 8 vCPUs (AMD EPYC 9755).", "LDA single points in our DFT code, with a search for lower electronic states (96 atoms): 71 s on 8 vCPUs (AMD EPYC 9755).", "HSE06 single points in our DFT code, with a search for lower electronic states (96 atoms): 23 s on one H100."]}